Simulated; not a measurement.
{"formula": "CaS", "space_group": "Fm-3m", "property": "relaxed structure and ground state", "method": {"name": "revPBE+D3", "program": "dft", "in_general": "The crystal is relaxed with density functional theory in a plane-wave PAW code, using revPBE+D3, with spin. That is revPBE, a GGA functional, with the D3(BJ) correction for dispersion forces. DFT starts from a learned potential's guess (PET-MAD or PET-OMat) where that lies near the starting structure, and from the starting structure too where the guess goes far. A few collinear magnetic orders are tried wherever a moment survives, and the relaxation keeps the starting symmetry unless such an order lowers it. All this is at 0 K, for perfectly ordered crystals, without zero-point energy, spin–orbit coupling or a Hubbard U."}, "values": {"volume_Å3_per_atom": 22.14, "density_g_per_cm3": 2.71, "formation_energy_eV_per_atom": -2.342, "band_gap_eV": 2.35, "least_direct_gap_eV": 3.18, "magnetic_order": "none"}, "structure": {"cell": {"a": 5.616}, "sites": [["Ca", "4a", 0, 0, 0], ["S", "4b", 0.5, 0.5, 0.5]], "relaxed_in": "revPBE+D3", "starting_structure": "a measured one from the Crystallography Open Database", "before_relaxation": {"space_group": "Fm-3m", "cell": {"a": 5.69}, "sites": [["Ca", "4a", 0, 0, 0], ["S", "4b", 0.5, 0.5, 0.5]]}}, "measured": ["Measured at an unlisted temperature: a = 5.690 Å (Wyckoff, Crystal Structures, volume 1, 1963; COD 9008606). The relaxed volume is 3.9% smaller."], "notes_on_the_results": {"notes": ["Relaxed CaS: space group Fm-3m, 2 atoms in the primitive cell, 22.14 Å³ per atom, 2.71 g/cm³", "Neighbours: Ca has 6 S at 2.81 Å [CaS₆ octahedron]. S has 6 Ca at 2.81 Å. The shortest Ca–Ca distance is 3.97 Å.", "Formation energy: −2.342 eV per atom, from fcc Ca (space group Fm-3m) and orthorhombic S₈ (space group Fddd).", "Magnetism: no moments survive from a start with parallel spins.", "Band gap (revPBE+D3): 2.35 eV, indirect, from Γ to X. The least direct gap is 3.18 eV, at X."]}, "run_times": {"this_calculation": ["revPBE+D3 single point, 2 runs (2 atoms): 1 s (1,024 k-points) and 4 s (6×6×6 k-mesh, spin-polarised) on 4 vCPUs.", "revPBE+D3 relaxation (2 atoms, 6×6×6 k-mesh, 5 steps): 2 s on 4 vCPUs (Intel Xeon).", "revPBE+D3 single point with band energies, 3 runs (2 atoms, 6×6×6 k-mesh): from 1 s (bands at 68 k-points) to 1 s (bands at 6 k-points) on 4 vCPUs, summing to 3 s.", "s-dftd3, D3 dispersion energies at several volumes (2 atoms): 2 s on 4 vCPUs (AMD EPYC).", "Together these used 48 vCPU-seconds."]}}